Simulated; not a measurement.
{"formula": "Ti2Cu3Si", "space_group": "P6_3/mmc", "property": "Bader charges", "method": {"name": "r²SCAN, with Bader's analysis of the density", "program": "our DFT code", "known_error": "In our tests on over 100 crystals, our DFT code's and VASP's mean charges of an element differed by 0.01 e in the median, and by about 0.3 e at most, in perchlorates, where our DFT code's match a calculation with all the electrons."}, "notes": ["A Bader charge is not an oxidation state: in a salt it's usually smaller, and in an alloy it also counts how the atoms share the space.", "Our own script averages the atoms' charges, and gives any maximum of the density on a bond between two like atoms of a non-metal or metalloid to those atoms.", "Electrons between the atoms, as in an electride, count as an atom's unless the density has a maximum there.", "The remaining notes are on the crystal's structure and ground state.", "r²SCAN can give a metal moments that are too large, or that the real one lacks, and can choose the wrong order."], "structure": {"cell": {"a": 4.868, "c": 7.753}, "sites": [["Ti", "4f", "1/3", "2/3", 0.0603], ["Cu", "6h", 0.8307, 0.6614, 0.25], ["Si", "2a", 0, 0, 0]], "relaxed_in": "r²SCAN", "starting_structure": "a calculated one from the Alexandria database"}, "values": {"mean_charges_e": {"Ti": 1.24, "Cu": -0.62, "Si": -0.6}, "mean_basin_volumes_Å3": {"Ti": 11.2, "Cu": 13.7, "Si": 15.9}}, "ground_state": {"method": "r²SCAN", "program": "our DFT code", "energy_above_hull_meV_per_atom": 11, "magnetic_order": "ferromagnetic"}, "run_times": {"this_property": ["Our DFT code, r²SCAN single point with Bader charges (12 atoms, 700 k-points, spin-polarised): 22 s on 16 vCPUs (AMD EPYC)."]}}